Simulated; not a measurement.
{"formula": "BaCa2V2O8", "space_group": "R-3", "property": "Bader charges", "method": {"name": "r²SCAN, with Bader's analysis of the density", "program": "our DFT code", "known_error": "In our tests on over 100 crystals, our DFT code's and VASP's mean charges of an element differed by 0.01 e in the median, and by about 0.3 e at most, in perchlorates, where our DFT code's match a calculation with all the electrons."}, "notes": ["Sites are numbered by element in the order of the structure's list, and are given only where an element's atoms differ by 0.05 e or more.", "A Bader charge is not an oxidation state: in a salt it's usually smaller, and in an alloy it also counts how the atoms share the space.", "Our own script averages the atoms' charges, and gives any maximum of the density on a bond between two like atoms of a non-metal or metalloid to those atoms.", "The remaining notes are on the crystal's structure and ground state.", "In our tests on thirteen oxides of pentavalent V, the gap in r²SCAN was from 13% narrower than the measured one to 30% wider, and more often wider."], "structure": {"cell": {"a": 5.562, "c": 19.838}, "sites": [["Ba", "3a", 0, 0, 0], ["Ca", "6c", 0, 0, 0.199], ["V", "6c", 0, 0, 0.4115], ["O", "6c", 0, 0, 0.3264], ["O", "18f", 0.0096, 0.4191, 0.2269]], "relaxed_in": "r²SCAN", "starting_structure": "a calculated one from the Open Quantum Materials Database"}, "values": {"mean_charges_e": {"Ba": 1.63, "Ca": 1.64, "V": 2.23, "O": -1.17}, "charges_of_unlike_sites_e": {"O1": -1.11, "O2": -1.19}, "mean_basin_volumes_Å3": {"Ba": 22.6, "Ca": 11.9, "V": 7.3, "O": 14.5}}, "ground_state": {"method": "r²SCAN", "program": "our DFT code", "energy_above_hull_meV_per_atom": 0, "magnetic_order": "none"}, "run_times": {"this_property": ["Our DFT code, r²SCAN single point with Bader charges (13 atoms, 245 k-points): 16 s on 4 vCPUs (AMD EPYC)."]}}